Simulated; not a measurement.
{"molecule": "AlMeBr", "what": "The cross section and rate for the ionisation of bromo(methyl)aluminium by electrons, with its polarisability, in the gas", "formula": "CH3AlBr", "ligands": {"Me": "methyl"}, "about": "Each species is calculated as one molecule in vacuum, in its lowest form found. Molecules are chosen to fill series, and some have never been made.", "series": ["The ions of MMeBr, in the gas", "The ions of AlBrX, in the gas", "The ions of AlMeX, in the gas", "The ions of AlMeₙBr, in the gas", "The ions of AlMe₂₋ₙBrₙ, in the gas", "The ions of AlMeBrₙ, in the gas"], "method": {"structure": "The lowest form found of the neutral, a doublet, from starts that the learned potential OrbMol-v2 proposed. It was relaxed in ωB97X-D3(BJ), in PySCF.", "cross_section": "The binary-encounter-Bethe (BEB) model of Kim and Rudd (Phys. Rev. A 50, 3954), a formula with no fitted constant, on the binding and kinetic energies of Hartree–Fock orbitals from PySCF 2.15.1. Those are in def2-TZVP. The level with the largest share (96%) of the orbital that ωB97X-D3(BJ)'s ion lacks is moved to ωB97M-V's vertical ionisation energy, as is any that lies above that, and the others keep Hartree–Fock's energies, which are often too deep. The rates depend strongly on those levels, so they're rougher than the peak. It's the total over all the ions that a collision gives, but leaves out excitation followed by autoionisation. Orbitals of like energies are listed together. Atoms beyond Ne have that basis uncontracted, and SBKJC core potentials, after Huo and Kim (Chem. Phys. Lett. 319, 576). Ionisation from those cores is left out.", "on_G₀W₀'s_levels": "The same sum, on ωB97X-D3(BJ)'s orbitals in that basis, with their binding energies from PySCF's G₀W₀ (density-fitted, by analytic continuation), and with no level moved. Each estimates a band of the photoelectron spectrum, without spin–orbit coupling, though beyond about 20 eV a real band often breaks up into satellites. Levels that DFT puts deeper than 40 eV only keep DFT's energies, and are marked so. A level's make-up is Löwdin's, in the free atoms' orbitals. Each spin has levels of its own, which only roughly stand for the ion's multiplets.", "dipole_and_polarisability": "ωB97M-V without its VV10 term, in PySCF, with all electrons in x2c-TZVPPall and diffuse functions. The polarisability is the electronic part alone, from the dipole in small static fields."}, "checks_against_measurements": ["On 13 measured peak cross sections of main-group molecules (etchants, CO2 and halides of Si, Ga, Ge and Sn), BEB on Hartree–Fock's levels is off by a mean of 1.54 Å² (20.6%), and it misses the limits that were set beforehand (20% in values, 50% in their differences, and 85% of those with the right sign). Its mean signed error is -9.8%, and its largest is 3.71 Å². Its differences between related molecules are 38% off, and 10 of the 11 that are clearly not zero have the right sign. On those 13, BEB on G₀W₀'s levels is off by 22.7%, and misses the limits too. On 7 more (alcohols, oxides of nitrogen and C2H2), which are too few to judge, the two are off by 12.5% and 20.6%, or 16.1% and 19.5% with a rough value for SiMe4.", "The rates, and the cross sections away from the peak, aren't checked.", "On 240 measured photoelectron bands up to 20 eV, of 50 small closed-shell molecules with no metal (matched in order), G₀W₀ is off by a mean of 0.24 eV (1.6%) and at most 1.0 eV, which passes the limit of 3% that was set beforehand. On 58 measured first bands of closed shells, many with heavy atoms, G₀W₀ is off by a mean of 0.15 eV (1.3%) and at most 0.5 eV, which passes the limit of 3% that was set beforehand. Radicals' aren't checked.", "On 16 measured polarisabilities (of hydrides, halides, three metallocenes and OsO4), ωB97M-V is off by a mean of 0.31 Å³ (3.6%), which passes the limit of 6% that was set beforehand, as do its trends. It had no case like this one, so this counts as unchecked."], "vertical_ionisation_energy_eV": {"ωB97M-V": 7.63, "PBE0-D3(BJ)": 7.8, "r²SCAN-D4": 7.82, "B2GP-PLYP-D3(BJ)": 7.71, "CCSD(T)": 7.72}, "Hartree–Fock_orbitals_[binding_eV,kinetic_eV,electrons]": [[8.4, 14.4, 1, "moved to the ionisation energy"], [11.0, 19.5, 1], [11.3, 17.1, 3], [11.5, 19.8, 1], [12.2, 21.9, 1], [13.9, 16.3, 1], [14.7, 15.4, 1], [15.1, 24.7, 4], [25.3, 32.1, 2], [27.6, 12.9, 2], [305.0, 435.9, 2]], "BEB_cross_section_Å²": {"8 eV": 0.0708, "10 eV": 0.469, "12 eV": 1.03, "15 eV": 2.57, "20 eV": 5.3, "30 eV": 8.39, "50 eV": 10.4, "70 eV": 10.4, "100 eV": 9.63, "200 eV": 7.14, "500 eV": 3.98, "1000 eV": 2.36}, "its_peak": {"eV": 60, "Å²": 10.5}, "BEB_rate_coefficient_for_Maxwellian_electrons_m³_per_s": {"kT = 2 eV": {"value": 6.3e-16, "with_the_methods'_highest_and_lowest_ionisation_energies": [5.8e-16, 6.3e-16]}, "kT = 3 eV": {"value": 3.8e-15, "with_the_methods'_highest_and_lowest_ionisation_energies": [3.6e-15, 3.8e-15]}, "kT = 5 eV": {"value": 2e-14, "with_the_methods'_highest_and_lowest_ionisation_energies": [2e-14, 2e-14]}, "kT = 10 eV": {"value": 8.9e-14, "with_the_methods'_highest_and_lowest_ionisation_energies": [8.8e-14, 8.9e-14]}}, "on_G₀W₀'s_levels": {"G₀W₀_levels_[binding_eV,kinetic_eV,electrons,make-up]": [[8.0, 15.2, 1, "35% Al 3p, 32% Al 3s"], [10.7, 19.3, 1, "78% Br 4p"], [10.9, 17.3, 3, "90% Br 4p"], [11.1, 20.4, 1, "49% Br 4p, 34% C 2p"], [11.6, 21.9, 1, "45% Br 4p, 39% C 2p"], [13.3, 16.6, 1, "44% Br 4p, 24% C 2p"], [13.9, 17.2, 1, "31% C 2p, 29% Br 4p"], [14.4, 24.5, 4, "56% C 2p, 34% H 1s"], [22.4, 32.9, 2, "52% C 2s, 38% H 1s"], [23.7, 13.1, 2, "86% Br 4s"], [279.1, 435.5, 2, "99% C 1s", "DFT's"]], "BEB_cross_section_Å²": {"10 eV": 0.333, "12 eV": 1.06, "15 eV": 2.82, "20 eV": 5.71, "30 eV": 9.07, "50 eV": 11.1, "70 eV": 11.1, "100 eV": 10.3, "200 eV": 7.57, "500 eV": 4.2, "1000 eV": 2.49}, "its_peak": {"eV": 58, "Å²": 11.2}, "BEB_rate_coefficient_for_Maxwellian_electrons_m³_per_s": {"kT = 2 eV": 5.8e-16, "kT = 3 eV": 3.9e-15, "kT = 5 eV": 2.1e-14, "kT = 10 eV": 9.5e-14}, "agreement": "Its first level, at 8.04 eV, is 5% above ωB97M-V's vertical ionisation energy without its spin–orbit shift. Its peak is 7% above that on Hartree–Fock's levels, and its rate at kT = 3 eV is 1% above theirs."}, "in_ωB97M-V": {"dipole_moment_D": 2.11, "mean_polarisability_Å³": 10.9}, "atoms_in_ωB97X-D3(BJ)_Å": "Al 0.000 0.000 0.000; C -0.768 0.382 -1.765; H -1.851 0.226 -1.719; H -0.359 -0.330 -2.489; H -0.571 1.397 -2.116; Br -0.409 -2.086 0.815", "run_times": ["ωB97X-D3(BJ) relaxations of a neutral species, with its vibrations, and its single points in four functionals and with spin–orbit coupling, and its ions at that structure, its Hartree–Fock orbitals and its dipole in small fields, in PySCF (6 atoms): 278 s on 4 vCPUs (AMD EPYC).", "ωB97X-D3(BJ) single points of a neutral and its cation, with the neutral's Hartree–Fock orbitals and G0W0 levels, in PySCF (6 atoms): 54 s on 4 vCPUs (Intel Xeon)."]}